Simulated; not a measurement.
{"formula": "PuHfF7", "space_group": "P2_1", "property": "magnetic ordering temperature, exchange couplings and magnons", "method": {"name": "r²SCAN+U (U = 1 eV on Pu) fit to collinear orders' energies, with a classical Monte Carlo", "program": "The DFT code and UppASD 6.0.2", "known_error": "Our tests had too few crystals with such spins to give its error."}, "notes": ["These values belong to the calculated collinear order, which may well not be the real one, and another order would have others.", "The couplings are from the energies of collinear orders, with the relaxed crystal held. 17 runs were made, in cells of up to 36 atoms. The k-meshes have 18 to 36 points.", "The Curie–Weiss temperature is much rougher than an ordering temperature, and can have the wrong sign where couplings compete.", "With the same couplings, quantum spins S would have mean-field and Curie–Weiss temperatures (S + 1)/S times as large as these classical ones.", "With a U the couplings and magnons may still be too strong. Classical spins order too low, which can hide that in the temperature.", "The remaining notes are on the crystal's structure and ground state.", "With spin–orbit coupling a gap in r²SCAN+U is usually too narrow, so it needn't be nearer the real one than the gap without.", "r²SCAN+U can choose the wrong magnetic order, or give one to a crystal that really has none."], "caution": "Some of these results are doubtful; see the notes after them.", "values": {"curie_temperature_K": null}, "structure": {"cell": {"a": 6.241, "b": 5.831, "c": 8.479, "beta": 101.91}, "sites": [["Pu", "2a", 0.1651, 0, 0.1828], ["Hf", "2a", 0.3036, 0.9897, 0.7188], ["F", "2a", 0.0677, 0.3194, 0.0225], ["F", "2a", 0.0542, 0.2065, 0.7104], ["F", "2a", 0.1055, 0.7185, 0.7171], ["F", "2a", 0.2527, -0.0046, 0.4798], ["F", "2a", 0.356, 0.9811, 0.9612], ["F", "2a", 0.4523, 0.2641, 0.2793], ["F", "2a", 0.4714, 0.7404, 0.2595]], "relaxed_in": "r²SCAN+U (U = 1 eV on Pu)", "starting_structure": "a guess, made by putting other elements into another crystal's structure, and relaxing or resizing it with learned potentials"}, "ground_state": {"method": "r²SCAN+U", "program": "dft", "energy_above_hull_meV_per_atom": 43, "magnetic_order": "ferromagnetic", "kind_of_order_is_decided_in_this_method": false}, "notes_on_the_results": {"notes": ["The fit is too poor for any of the figures below to be given as a value. Such a misfit comes from couplings of more than two spins, from orbitals that are filled differently in different orders, or from longer couplings than could be fitted.", "They are fitted to E = −Σ J e·e over pairs of unit vectors, so a positive J favours parallel spins. There are 7 couplings, out to 8.5 Å, which take in those of longer bonds. Of the couplings, 5 are too small to tell from none, and taken as none. The fit misses the energies by 0.01 meV per spin, where those energies span 0.11 meV per spin. The spins are Pu 5.0 μB, by the orders' net moments. Spin–orbit coupling is left out, and the functional describes the f moments of Pu badly, so what follows may be far from the truth.", "The chief couplings in meV, each with the first atom's number of such neighbours: Pu–Pu +0.02 (2 at 4.44 Å), +0.02 (2 at 6.24 Å).", "All of one atom's couplings add up to: Pu +0.09 meV.", "In the model this order is stable against every small turn, so no spiral, canting or other order lies lower.", "In a classical Monte Carlo (UppASD) it orders at 0.14 K, against 0.34 K in mean field. In one direction its order has next to no stiffness, since its layers or chains are hardly coupled or since couplings cancel, and a lone layer or chain of such spins never quite orders. So the Monte Carlo's figure is only an estimate: the temperature at which the order spreads across the finite sample that was simulated, or across one of its layers. Whether and where the real crystal orders would depend on its anisotropy and on quantum fluctuations, which are left out. The Curie–Weiss temperature is +0.34 K for these classical spins.", "Magnons, by UppASD's linear spin-wave theory without anisotropy: their band is 0.07 meV wide, and some spins twist almost freely, at least in one direction, so no stiffness is given for the long waves.", "The remaining notes are on the crystal's structure and ground state.", "The ground state's moments on plutonium are the spins alone, without the orbital moments that spin–orbit coupling brings. The real moments on plutonium, and their order, may be quite different, or they may vanish.", "The magnetic order is undecided, since the lowest states are too close to rank with confidence."]}, "run_times": {"this_property": ["r²SCAN+U single point, 16 runs (spin-polarised): from 58 s (36 atoms, 18 k-points) to 3.6 min (36 atoms, 20 k-points) on 16 vCPUs, summing to 26 min.", "r²SCAN+U single point (18 atoms, 36 k-points, spin-polarised): 1.9 min on 4 vCPUs (Intel Xeon).", "UppASD, classical Heisenberg Monte Carlo temperature scan with the model's ground state and spin waves (2 spins and 4 couplings per cell, supercells of some thousands of spins): 43 s on 16 vCPUs (AMD EPYC).", "Together these used 7.3 vCPU-hours."]}}